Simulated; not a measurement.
{"formula": "CeHIBr", "space_group": "P-3m1", "property": "a calculation that gave no result", "of": {"calculation": "a fit to the energies of spin orders", "settings": {"transition": "Curie"}}, "method": {"name": "a fit to the energies of spin orders, for the crystal as relaxed in r²SCAN+rVV10", "program": "The DFT code for the ground state"}, "notes": ["The remaining notes are on the crystal's structure and ground state.", "r²SCAN leaves the 4f electron of trivalent Ce at the Fermi level, which can make an insulator a metal. A partly filled 4f shell has several states in r²SCAN, and a calculation can end in one that is up to 0.1 eV per atom above the lowest.", "r²SCAN+rVV10 can choose the wrong magnetic order, or give one to a crystal that really has none."], "caution": "The crystal's structure or ground state is in some doubt; see the notes after the results.", "structure": {"cell": {"a": 4.101, "c": 14.719}, "sites": [["Ce", "2c", 0, 0, 0.2336], ["H", "2d", "1/3", "2/3", 0.2361], ["I", "2d", "1/3", "2/3", 0.6171], ["Br", "2d", "1/3", "2/3", 0.8958]], "relaxed_in": "r²SCAN+rVV10", "starting_structure": "a calculated one from the Open Quantum Materials Database"}, "ground_state": {"method": "r²SCAN+rVV10", "program": "dft", "energy_above_hull_meV_per_atom": 0, "magnetic_order": "ferromagnetic", "kind_of_order_is_decided_in_this_method": false}, "notes_on_the_results": {"notes": ["The calculation in r²SCAN+rVV10 gave no ordering temperature. The couplings were to be fitted to the energies of collinear orders. 15 runs were made, in cells of up to 32 atoms, of which 2 are left out, for moments that changed their sizes or directions. The k-meshes have 24 to 98 points. That leaves too few to fix the couplings, so there are no values. Spins that turn over or change size with their order don't follow a Heisenberg model.", "The remaining notes are on the crystal's structure and ground state.", "The magnetic order is undecided, since the lowest states are too close to rank with confidence.", "Beside the open 4f shell of trivalent Ce, the gap in r²SCAN+rVV10 usually opens at the 4f levels, and one of this size was typically a third of HSE06's in our tests."]}, "run_times": {"this_calculation": ["r²SCAN+rVV10 single point, 4 runs (spin-polarised): from 93 s to 7.8 min (both of those: 8 atoms, 98 k-points) on 4 vCPUs (Intel Xeon), summing to 21 min.", "r²SCAN+rVV10 single point, 11 runs (spin-polarised): from 93 s (16 atoms, 49 k-points) to 24 min (32 atoms, 24 k-points) on 16 vCPUs (Intel Xeon), summing to 2.1 h.", "Together these used 35 vCPU-hours."]}}